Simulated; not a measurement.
{"formula": "ZrNi2P2", "space_group": "P-3m1", "property": "relaxed structure and formation energy", "method": {"name": "r²SCAN", "program": "dft", "known_error": "On magnetic metals in our tests, it missed measured formation enthalpies by 0.08 eV per atom and volumes by 2% on average. Its competing phases and elements may have used any of our builds. Put on one zero, their energies agreed within 0.13 meV per atom in nine of ten, but about one magnetic run in fifty ended in another state."}, "notes": ["A learned potential took the relaxation's first steps, and DFT finished it. No distortion of lower symmetry was looked for, except any that an order of spins or orbitals brings, so the crystal may be unstable against one.", "The hull is built from a list of measured and predicted phases of these elements, in the same method. Most of those were relaxed by a learned potential and then loosely by DFT, which in a few left the potential's cell as it was.", "In our tests the cohesive energies of 22 transition metals missed by 0.4 eV per atom on average, and a compound carries its elements' errors in proportion.", "The states at the Fermi level are averaged over about 0.1 eV.", "The formation energy is relative to ω-Zr (lower in r²SCAN than its usual form), ferromagnetic fcc Ni and black P (measured enthalpies usually start from red P or else from white P, which lies higher)."], "caution": "Some of these results are doubtful; see the notes after them.", "structure": {"cell": {"a": 3.69, "c": 6.066}, "sites": [["Zr", "1a", 0, 0, 0], ["Ni", "2d", "1/3", "2/3", 0.3651], ["P", "2d", "1/3", "2/3", 0.7334]], "relaxed_in": "r²SCAN", "before_relaxation": {"source": "a calculated one from the Alexandria database", "space_group": "P-3m1", "cell": {"a": 3.717, "c": 6.086}, "sites": [["Zr", "1a", 0, 0, 0], ["Ni", "2d", "1/3", "2/3", 0.3626], ["P", "2d", "1/3", "2/3", 0.7339]]}}, "values": {"formation_energy_eV_per_atom": -1.002, "energy_above_hull_meV_per_atom": 9, "cohesive_energy_eV_per_atom": 5.36, "band_gap_eV": 0.0, "states_at_fermi_level_per_eV_per_atom": 0.55, "unenhanced_sommerfeld_coefficient_mJ_per_K2_per_mol_of_atoms": 1.3, "density_g_per_cm3": 6.28, "volume_Å3_per_atom": 14.3, "magnetic_order": "antiferromagnetic", "kind_of_order_is_decided_in_this_method": true, "net_moment_μB_per_formula_unit": 0.0, "dimensions_of_bonding": 3, "is_polar": false, "nearest_neighbours_Å": {"Ni–P": 2.21, "Zr–P": 2.67}, "neighbours": {"Zr": "6 P at 2.67 Å, 6 Ni at 3.07 Å and 6 Zr at 3.69 Å [ZrP₆ octahedron]", "Ni": "4 P (3 at 2.21 and 1 at 2.23 Å), 3 Ni at 2.69 Å and 3 Zr at 3.07 Å [NiP₄ tetrahedron, angles 106 to 113°]", "P": "4 Ni (3 at 2.21 and 1 at 2.23 Å) and 3 Zr at 2.67 Å"}, "lowest_mixture_of_other_formulas": [{"formula": "Zr2Ni3P3", "space_group": "Pnma", "share_of_atoms": 0.667, "formation_energy_eV_per_atom": -1.135, "structure_is_from": "the Materials Project"}, {"formula": "Zr6Ni20P13", "space_group": "P-6", "share_of_atoms": 0.217, "formation_energy_eV_per_atom": -0.939, "structure_is_from": "the Materials Project"}, {"formula": "NiP2", "space_group": "Pnnm", "share_of_atoms": 0.117, "formation_energy_eV_per_atom": -0.436, "structure_is_by_analogy": true}], "energy_above_that_mixture_meV_per_atom": 9}, "notes_on_the_results": {"notes": ["Through its 6 P, Zr shares edges with 6 Zr and 6 Ni, and corners with 12 Ni. Through its 4 P, Ni shares edges with 3 Zr and 3 Ni, and corners with 6 Zr and 6 Ni (Ni–P–Ni 113°).", "The NiP₂ in the mixture lies 20 meV per atom below a measured form, which is in space group C2/c (COD 1526196).", "Learned potentials relaxed some other structures of this formula and put them higher, and DFT didn't calculate them. The nearest is in space group I4/mmm, and is estimated to lie about 80 meV per atom higher.", "The relaxed crystal is itself among the listed phases, one from Alexandria.", "Only some starts reach its moments, and DFT often gives such a metal moments that the real one lacks, so this one's may not be real."]}, "run_times": {"relaxation_and_ground_state": ["The learned potential PET-OMat, first guess at the structure, which DFT may not use (5 atoms): 12 s on 4 vCPUs (AMD EPYC).", "r²SCAN single point, 12 runs: from 6 s (5 atoms, 756 k-points, light settings) to 21 s (5 atoms, 1,536 k-points, spin-polarised) on 4 vCPUs (AMD EPYC), summing to 2.5 min.", "r²SCAN single point, 5 runs (10 atoms, spin-polarised): from 12 s (378 k-points, light settings) to 16 s (768 k-points) on 16 vCPUs (AMD EPYC), summing to 71 s.", "r²SCAN relaxation (5 atoms, 700 k-points, 6 steps): 14 s on 4 vCPUs (AMD EPYC).", "r²SCAN single point with band energies (10 atoms, 768 k-points, bands at 182 k-points, spin-polarised): 19 s on 16 vCPUs (AMD EPYC).", "Together these used 36 vCPU-minutes."]}}